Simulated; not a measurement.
{"property": "capture of carriers at a defect's level", "host": "monoclinic HfO₂", "formula": "HfO2", "space_group": "P2_1/c", "defect": "Ca on a site of Hf next to an interstitial F", "symbol": "Ca_Hf–F_i", "level": "(-1/-2)", "method": "Every value is calculated by DFT, and not measured, in our plane-wave PAW DFT code. Each is under its method's name: the screened hybrid HSE06; DD-r²SCAN, which is r²SCAN with a share of 1/ε∞ = 0.22 of unscreened exact exchange; the middle-range hybrid HISS; or plain r²SCAN, whose gap is too narrow. The cell has 144 sites, on r²SCAN's lattice, with one mean-value k-point and smooth cutoffs centred on 510 eV (HSE06 and HISS) and 570 eV (DD-r²SCAN and r²SCAN). Each charge's start came from a search of many sites, shapes and spins in r²SCAN and HSE06, on an earlier build. HSE06 relaxed those starts. To find two states that a downhill path joins, one charge's structure is then given the other charge and relaxed. Each method relaxed both states at those spins, and followed each along the line through the minima, with closed shells kept unpolarised. Lower electronic states were searched for at both minima's structures, and not at the other points. The points take a looser SCF tolerance than the default, which moved a test's energy by under 0.2 meV. Where the carrier leaves its orbital on the defect, the difference of the two curves is extended as a straight line. Levels have Kumagai and Oba's correction (Phys. Rev. B 89, 195205), and count from that method's own band edges. The ions beyond the cell are added, as a second vibration that a point charge displaces, to the relaxation energies, Huang–Rhys factors, light, barriers and cross-sections. Cross-sections follow Alkauskas, Yan and Van de Walle (Phys. Rev. B 90, 075202), on each method's anharmonic curves. All take HSE06's electron–phonon coupling with the bands within 26 meV of the edge, uncorrected for the cell's charge, and a point charge's Sommerfeld factor at HSE06's harmonic mean mass. That analysis is by our own code. There is no spin–orbit coupling, dispersion term, vibrational entropy or narrowing of the gap by vibrations.", "lab_check": {"result": "This kind missed most of the marks that were set before it was compared with measurements. Only its levels passed. The figures are HSE06's, mostly for Si, Ge and GaN, and no gate oxide or silicon nitride was checked.", "levels": "Passed in HSE06 and DD-r²SCAN, and missed in the other two. 55 of 57 were found, and missed by 0.13 eV on average (10% of the gap), and by up to 0.67. DD-r²SCAN's missed by 0.13, HISS's by 0.18 and r²SCAN's by 0.28. Differences within a host missed by 0.14 eV, which is 90% of their mean size, though those over 0.2 eV had the right sign in 93% of pairs. The only three in oxides (Ga₂O₃ and ZnO) were all about 0.4 eV too shallow (34 to 71% of their depth). HSE06's gaps of GaN and AlN are 8% too narrow, and the other hybrids' 5 to 16% too wide. Oxides' gaps may be further off.", "relaxation_energies": "Missed. 20 were too large by 0.17 eV on average (53% of the measured mean), as an offset and not a factor, and the other hybrids' were larger still. In GaN about 0.07 eV of that comes from how the measured ones are defined. Changes within a host were good to 28%, and those over 0.1 eV had the right sign in 96% of pairs. Ten phonon energies were 37% too low, largely as they leave out the ions beyond the cell.", "light": "Missed. All 16 energies were too low, by 0.45 eV on average (17%; DD-r²SCAN's missed by 12% and HISS's by 11%) and by up to 1.3 in ZnO, though changes over 0.2 eV within a host all had the right sign. Ten widths in GaN were within 11% on average, but their order was unreliable.", "cross_sections": "Missed badly. 30 of 44 got a value. The 16 that release under three times their relaxation energy were off by a median factor of 10, and by up to 10⁵. The other 14 were off by a median factor of about 6,000, and by up to 10¹⁰ or more, nearly all too low, as were all 7 at attractive centres.", "barriers": "Missed. The cross-sections' own had a value for only 11, which missed by 0.02 eV on average, or as much as their size. Of the 16 classical barriers on the curves, 8 were under 0.1 eV, and the rest were 0.12 to 2.3 eV. So a high barrier or a small cross-section here doesn't show that the real capture is slow."}, "known_error": "A random sample, of 69 levels of 25 defects, was repeated in HSE06 in a cell about twice as large, at one k-point. In gaps over 2 eV the levels moved by 0.3% of the gap on average, the relaxation energies by 1.5% of their mean and the barriers by 5% of theirs. In narrower gaps those were 1.3%, 7% and 27%, the last mostly in a few cases. Cross-sections typically moved under twofold, but at worst by over 10⁵ (in Ge). By the later, fuller set of those repeats, about one in nine distances between the minima, and one in seven Huang–Rhys factors, moved by 10% or more. Searching 26 crossings in all coordinates changed their barriers by about 20% of their mean, and lowered 5 by over 0.1 eV. In a small cell, VASP's HSE06 repeated 172 sums of the two relaxation energies to 0.3% of their mean in the wider gaps, and to 0.5% in the narrower. In one more it ended in another electronic state, and was 55% higher. A barrier that rests on an extended curve is rough. Searching 61 defects again, with three times the random moves, found a lower state at 7 of their 183 stable charges (4%).", "definitions": "Q is the mass-weighted distance along the straight line from the higher charge's minimum (x = 0) to the lower's (x = 1). A charge's relaxation energy is its energy at the other's structure above its own minimum. Its phonon energy is from the cell's curvature along Q about that minimum, and its Huang–Rhys factor counts the phonons in its relaxation. A barrier on the curves is the least classical energy at which the two states meet, with the carrier at its band's edge. Tunnelling or a crossing off the line can make a real activation energy far lower, and a repulsive centre's field adds to it. Marcus's is (released − λ)²/4λ, for the mean relaxation energy λ, where the two are within twofold. A capture is inverted if it releases more than the final charge's relaxation energy. Light's energies are vertical ones, between the level and that band's edge. They're given where they lie in the gap and both charges keep the carrier on the defect, and don't show that it glows. A width is at half height, for a Gaussian. It takes one vibration along the line for all those in the cell, and so is narrower than they would give wherever soft and stiff ones both take part. A cross-section is for direct capture by many phonons alone, into one final structure, and is the coefficient over √(3kT/m), with the density-of-states mass. It leaves out capture through excited or hydrogen-like states, other vibrations, Auger capture and light, so a real one can be far larger. The carrier is taken to be in its band, though many oxides trap holes by themselves. A host's atom between the sites, with an empty site beside it, has sometimes just swung aside by about 1 Å, with its bonds whole. A small v is a vacancy.", "notes_with_values_in_HSE06_unless_they_name_another_method": ["In this host HSE06 traps a hole with no defect, about 0.11 eV from its band's edge. So a defect binds one only by as much as its level is deeper than that.", "Some of these results are doubtful; see the notes after them."], "band_gap_eV": {"HSE06": 5.72, "DD-r²SCAN": 6.58, "HISS": 6.58, "r²SCAN": 4.59}, "level_above_valence_band_eV": {"HSE06": 2.67, "DD-r²SCAN": 2.96, "HISS": 3.26, "r²SCAN": 1.68}, "distance_between_the_minima_u½Å": {"HSE06": 4.18, "DD-r²SCAN": 4.21, "HISS": 4.24, "r²SCAN": 4.24}, "longest_move_of_an_atom_Å": {"HSE06": 0.52, "DD-r²SCAN": 0.54, "HISS": 0.55, "r²SCAN": 0.52}, "part_of_each_relaxation_energy_from_ions_beyond_the_cell_eV": 0.28, "states": [{"charge": -1, "net_spin_μB": 0, "structure_in_HSE06": "One O lies between the sites, with 1 O at 1.45 Å, 2 Hf at 2.15 to 2.19 Å and 1 Ca at 2.70 Å. One Ca lies on a 7-fold site of Hf, with 7 O at 2.20 to 2.70 Å and 1 F at 2.26 Å. One F lies 0.65 Å from a 3-fold site of O, with 2 Hf at 2.13 to 2.15 Å, 1 Ca at 2.26 Å and 5 O at 2.36 to 2.68 Å.", "relaxation_energy_eV": {"HSE06": 2.79, "DD-r²SCAN": 2.91, "HISS": 3.36, "r²SCAN": 1.98}, "phonon_energy_meV": {"HSE06": 54, "DD-r²SCAN": 54, "HISS": 59, "r²SCAN": 49}, "Huang_Rhys_factor": {"HSE06": 50.0, "DD-r²SCAN": 52.0, "HISS": 56.0, "r²SCAN": 38.0}}, {"charge": -2, "net_spin_μB": 1, "structure_in_HSE06": "One O lies between the sites, with 4 O at 2.06 to 2.66 Å, 2 Hf at 2.13 Å, 1 F at 2.36 Å and 1 Ca at 2.45 Å. One Ca lies on a 7-fold site of Hf, with 7 O at 2.21 to 2.45 Å and 1 F at 2.34 Å. One F lies 0.90 Å from a 3-fold site of O, with 2 Hf at 2.12 to 2.22 Å, 5 O at 2.32 to 2.73 Å and 1 Ca at 2.34 Å.", "relaxation_is_a_rough_one_from_an_extended_curve_in": "HSE06, DD-r²SCAN, HISS and r²SCAN", "relaxation_energy_eV": {"HSE06": 4.27, "DD-r²SCAN": 4.39, "HISS": 4.73, "r²SCAN": 3.85}, "phonon_energy_meV": {"HSE06": 34, "DD-r²SCAN": 34, "HISS": 34, "r²SCAN": 33}, "Huang_Rhys_factor": {"HSE06": 120.0, "DD-r²SCAN": 120.0, "HISS": 130.0, "r²SCAN": 110.0}}], "electron_capture": {"reaction": "Ca_Hf–F_i(-1) + e⁻ → Ca_Hf–F_i(-2)", "centre": "repulsive", "energy_released_eV": {"HSE06": 3.05, "DD-r²SCAN": 3.62, "HISS": 3.31, "r²SCAN": 2.91}, "barrier_rests_on_an_extended_curve_in": "HSE06, DD-r²SCAN, HISS and r²SCAN", "barrier_on_the_curves_eV": {"HSE06": 0.09, "DD-r²SCAN": 0.04, "r²SCAN": 0.06}, "Marcus's_barrier_eV": {"HSE06": 0.02, "DD-r²SCAN": 0.0, "HISS": 0.03, "r²SCAN": 0.0}, "absorbed_light_that_frees_the_carrier_eV": {"DD-r²SCAN": 6.53}, "no_cross_section": "No usable electron–phonon coupling was obtained."}, "hole_capture": {"reaction": "Ca_Hf–F_i(-2) + h⁺ → Ca_Hf–F_i(-1)", "centre": "attractive", "energy_released_eV": {"HSE06": 2.67, "DD-r²SCAN": 2.96, "HISS": 3.26, "r²SCAN": 1.68}, "barrier_on_the_curves_eV": {"HSE06": 0.0, "DD-r²SCAN": 0.0, "HISS": 0.0, "r²SCAN": 0.04}, "Marcus's_barrier_eV": {"HSE06": 0.05, "DD-r²SCAN": 0.03, "HISS": 0.04, "r²SCAN": 0.13}, "emitted_light_eV": {"DD-r²SCAN": 0.05}, "no_cross_section": "No usable electron–phonon coupling was obtained."}, "agreement_between_methods": {"the_level_lies": {"in the gap's lower half": "HSE06, DD-r²SCAN, HISS and r²SCAN"}, "the_lower_barrier_on_the_curves_is": {"the hole's": "HSE06 and HISS", "neither, within 0.05 eV or both too high": "DD-r²SCAN and r²SCAN"}, "the_electron's_capture_is": {"not inverted": "HSE06, DD-r²SCAN, HISS and r²SCAN"}, "the_hole's_capture_is": {"not inverted": "HSE06, HISS and r²SCAN", "inverted": "DD-r²SCAN"}, "range_of_λ_among_the_hybrids_as_percent_of_its_mean": 14}, "atoms_in_HSE06": {"orbital_that_takes_the_carrier": "By Löwdin's projections at x = 0.4 and one k-point, which can make like atoms differ, it has 49% on O1 (mostly p) and 41% on O2 (mostly p), and 1% on the half of the atoms that is furthest from the defect.", "bonds_and_near_distances_that_change_most_Å_from_-1_to_-2": ["O2–O1 1.454 → 2.061", "Hf4–O1 2.892 → 3.304", "O1–Ca1 2.702 → 2.451", "O11–Hf2 2.148 → 2.277", "Hf4–O2 2.182 → 2.090", "Hf1–O10 2.091 → 2.179"], "columns": "atom | place at x = 0, in Å from the defect's middle | move to x = 1, in Å | moments at x = 0 and 1, in μB | Bader charges likewise", "nearest_atoms": ["O1 | 0.82 0.14 -1.27 | 0.16 -0.32 0.38 | 0.00 0.60 | -0.68 -0.95", "Ca1 | -1.19 -0.80 0.27 | 0.09 0.03 -0.03 | 0.00 0.01 | 1.61 1.61", "F1 | 0.37 0.66 0.99 | -0.08 0.22 0.12 | 0.00 0.00 | -0.81 -0.81", "O2 | 1.04 1.23 -2.21 | 0.05 0.12 -0.07 | 0.00 0.33 | -0.77 -1.17", "Hf1 | 1.76 1.79 -0.17 | -0.05 -0.07 -0.06 | 0.00 0.00 | 2.78 2.78", "Hf2 | 2.17 -0.54 -2.79 | -0.09 0.07 0.10 | 0.00 0.00 | 2.76 2.76", "Hf3 | 1.26 -0.48 2.59 | 0.00 0.02 0.00 | 0.00 0.00 | 2.77 2.76", "O3 | 0.03 -2.46 -0.48 | -0.09 -0.14 0.06 | 0.00 0.02 | -1.34 -1.33", "O4 | -1.95 0.73 -1.22 | 0.03 0.00 -0.02 | 0.00 0.00 | -1.40 -1.40", "O5 | -0.38 -1.55 2.30 | 0.01 0.01 -0.02 | 0.00 0.00 | -1.35 -1.35", "O6 | -2.86 -2.05 1.37 | 0.01 0.01 -0.01 | 0.00 0.00 | -1.41 -1.41", "O7 | -2.40 0.77 1.56 | 0.00 0.00 -0.01 | 0.00 0.00 | -1.39 -1.39", "O8 | -2.40 -1.98 -1.42 | 0.00 0.01 -0.01 | 0.00 0.00 | -1.41 -1.41", "O9 | 0.05 1.00 3.34 | -0.03 -0.05 0.08 | 0.00 0.00 | -1.35 -1.34", "Hf4 | -0.91 2.20 -2.34 | 0.09 -0.02 -0.02 | 0.00 0.00 | 2.76 2.76", "O10 | 2.36 3.18 1.28 | 0.00 -0.02 -0.01 | 0.00 0.00 | -1.41 -1.41", "O11 | 3.23 -2.01 -3.95 | -0.01 0.00 0.02 | 0.00 0.00 | -1.41 -1.41"]}, "curves_in_HSE06": {"columns": "x | Q in u½Å | the cell's energy in eV above its own minimum, of Ca_Hf–F_i(-1) | of Ca_Hf–F_i(-2). Brackets mark a point that the curve leaves out, as one charge's electrons are changing their state there or before it, and a dash one that wasn't obtained.", "points": ["-0.52 | -2.18 | 2.654 | (6.001)", "-0.41 | -1.71 | 1.445 | (4.796)", "-0.29 | -1.20 | 0.635 | (3.990)", "-0.18 | -0.73 | 0.212 | (3.570)", "0.00 | 0.00 | 0.000 | (3.359)", "0.20 | 0.84 | 0.199 | 2.397", "0.40 | 1.67 | 0.676 | 1.210", "0.60 | 2.51 | 1.286 | 0.480", "0.80 | 3.34 | 1.920 | 0.108", "1.00 | 4.18 | 2.502 | 0.000", "1.22 | 5.11 | 3.047 | 0.109", "1.53 | 6.40 | (3.670) | 0.552", "1.88 | 7.87 | (4.409) | 1.375", "2.25 | 9.42 | – | 2.639"]}, "host_crystal": {"primitive_cell_Å": ["5.1136 0.0000 -0.0068", "0.0000 5.1816 0.0000", "-0.8647 0.0000 5.2237"], "supercell_matrix": [[-1, 2, -1], [1, 2, 1], [2, -1, -1]], "nearest_image_Å": 12.4, "means_over_directions_in_r²SCAN": {"optical_permittivity": 4.55, "static_permittivity": 17.6, "mean_longitudinal_optical_phonon_meV": 83}, "masses_of_one_band_and_valley_in_HSE06": {"electron": {"density_of_states": 1.6, "harmonic_mean": 1.3}, "hole": {"density_of_states": 3.1, "harmonic_mean": 2.7}}}, "notes_on_the_results": {"notes_with_values_in_HSE06_unless_they_name_another_method": ["The search for starts, in HSE06 or r²SCAN, met a state well under its own lowest Ca_Hf–F_i(-1), at this charge or another, in which the host had rearranged further or another defect had formed. That state wasn't taken as a start.", "At the other charge's structure Ca_Hf–F_i(-1) has a lower electronic state than the one whose values are given: by 0.17 eV in HSE06 (net spin 0 μB), 0.29 eV in DD-r²SCAN (net spin 0 μB), 0.41 eV in HISS (net spin 0 μB) and 0.25 eV in r²SCAN (net spin 0 μB).", "In Ca_Hf–F_i(-1) an atom has taken another's site.", "Ca_Hf–F_i(-2) is never the lowest charge (a negative U), by at least 0.20 eV: -1 and -3 are equal at 2.14 eV from the valence band's edge."]}, "run_times": ["HSE06 relaxation and search for lower electronic states in our DFT code, 3 runs (145 atoms): 30 to 34 s each on one H100.", "HSE06 in our DFT code: both charges' relaxations, the points of both curves, and the searches for lower electronic states (145 atoms): 353 s on one H100.", "HSE06 relaxation of the perfect supercell, and band edges in the primitive cell, in our DFT code (144 atoms): 19 s on one H200.", "DD-r²SCAN in our DFT code: both charges' relaxations, the points of both curves, and the searches for lower electronic states (145 atoms): 479 s on one H100.", "DD-r²SCAN relaxation of the perfect supercell, and band edges in the primitive cell, in our DFT code (144 atoms): 26 s on one H200.", "HISS in our DFT code: both charges' relaxations, the points of both curves, and the searches for lower electronic states (145 atoms): 475 s on one H100.", "HISS relaxation of the perfect supercell, and band edges in the primitive cell, in our DFT code (144 atoms): 49 s on one H200.", "r²SCAN in our DFT code: both charges' relaxations, the points of both curves, and the searches for lower electronic states (145 atoms): 1,822 s on 32 vCPUs (AMD EPYC 9755).", "r²SCAN relaxation of the perfect supercell, and band edges in the primitive cell, in our DFT code (144 atoms): 21 s on 32 vCPUs (AMD EPYC)."]}